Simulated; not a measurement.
{"formula": "Sr2Ir2In", "space_group": "C2/c", "property": "Mössbauer parameters", "of": {"nucleus": "193Ir"}, "method": {"name": "r²SCAN", "program": "dft", "known_error": "These runs use's own PAW data, which differ from the ground state's."}, "notes": ["Spin–orbit coupling is left out, which can move the gradients at and beside Ir and In. In our tests it moved some heavy elements' by next to nothing, and Bi's in Bi₂Se₃ by over half."], "values": {"sites": {"Ir": {"isomer_shift_mm_per_s": 1.45, "quadrupole_splitting_mm_per_s": -1.91, "Vzz_1e21_V_per_m2": -11.8, "asymmetry": 0.55, "Vzz_axis": "towards a neighbouring Ir"}}}, "structure": {"cell": {"a": 10.394, "b": 6.047, "c": 8.11, "beta": 102.7}, "sites": [["Sr", "8f", 0.1469, 0.1411, 0.1434], ["Ir", "8f", 0.1458, 0.3447, 0.509], ["In", "4e", 0, 0.5986, 0.25]], "relaxed_in": "r²SCAN", "starting_structure": "a calculated one, made by putting other elements into a structure from the Materials Project or the Crystallography Open Database and relaxing it with the learned potential PET-OMat"}, "ground_state": {"method": "r²SCAN", "program": "dft", "energy_above_hull_meV_per_atom": 10, "magnetic_order": "none"}, "notes_on_the_results": {"notes": ["The parameters are for atoms at rest. Velocities are for the γ ray of 73 keV. The splitting has the sign of eQVzz, for the ground level's tabulated quadrupole moment Q of +751 mb (Stone, IAEA, INDC(NDS)-0833, 2021).", "By Löwdin's projections in the DFT code, Ir's d orbitals hold 8.17 electrons, and dxy + dx²−y² − (dxz + dyz)/2 − dz² is +0.33, with z along the axis of Vzz. These counts move charge from anions to cations, so they compare only between sites with like neighbours, and to about 0.03 electron. A positive imbalance makes Vzz more positive, but uneven p orbitals, which aren't counted, often outweigh it.", "The isomer shift is against Ir metal, from the density at the nucleus by a straight line that is fitted to the measured shifts of 7 sites. So few sites make the known error itself unsure, and five of them are complex ions, which we calculated in salts of our own choice."]}, "run_times": {"this_property": ["r²SCAN single point with electric field gradients (10 atoms, 1,680 k-points): 1.9 min on 16 vCPUs (Intel Xeon).", "r²SCAN single point with electric field gradients on a coarser k-mesh as a check (10 atoms, 768 k-points): 1.9 min on 4 vCPUs (Intel Xeon).", "r²SCAN single point (10 atoms, 384 k-points): 17 s on 16 vCPUs (AMD EPYC).", "Together these used 42 vCPU-minutes."]}}